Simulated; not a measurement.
{"formula": "Ba6Ge2NH", "space_group": "P2_1/c", "property": "effective masses", "method": {"name": "r²SCAN+rVV10 without spin–orbit coupling or phonons, as the bare bands' conductivity masses, averaged over each edge's carriers at 300 K", "program": "The DFT code and BoltzTraP2 26.3.1", "known_error": "In our tests against HSE06 with spin–orbit coupling, r²SCAN's mean masses were 8% off for the electrons of 12 semiconductors and 13% off for the holes of nine, which were mostly too light."}, "notes": ["A carrier's mass is the harmonic mean over directions.", "The distance to the next band is the least at one k-point, among the states within 0.1 eV of the edge.", "Coordinates of k are in the reciprocal axes of the conventional cell."], "caution": "The crystal's structure or ground state is in some doubt; see the notes after the results.", "values": {"electron_mass_mₑ": 0.74, "electron_masses_by_direction_mₑ": {"at 6° from the normal to the ab plane": 0.53, "along b": 0.64, "at 6° from a": 1.6}, "electron_density_of_states_mass_mₑ": 0.99, "effective_density_of_conduction_states_at_300_K_per_cm3": 2.5e+19, "conduction_bottom_at": "Γ", "distance_to_the_next_conduction_band_eV": 0.13, "hole_mass_mₑ": 0.88, "hole_masses_by_direction_mₑ": {"along a": 0.69, "normal to the ab plane": 0.95, "along b": 1.1}, "hole_density_of_states_mass_mₑ": 3.0, "effective_density_of_valence_states_at_300_K_per_cm3": 1.3e+20, "valence_top_at": "near k = (0.07, 0.13, −0.23)", "distance_to_the_next_valence_band_eV": 0.0}, "structure": {"cell": {"a": 7.594, "b": 7.769, "c": 13.252, "beta": 124.88}, "sites": [["Ba", "4e", 0.1563, 0.0196, 0.2405], ["Ba", "4e", 0.2394, 0.715, 0.0428], ["Ba", "4e", 0.3291, 0.1982, 0.0456], ["Ge", "4e", 0.2641, 0.0469, 0.7492], ["N", "2a", 0, 0, 0], ["H", "2d", 0.5, 0, 0.5]], "relaxed_in": "r²SCAN+rVV10", "starting_structure": "a calculated one from the Alexandria database"}, "ground_state": {"method": "r²SCAN+rVV10", "program": "dft", "energy_above_hull_meV_per_atom": 0, "magnetic_order": "none"}, "notes_on_the_results": {"notes": ["The remaining notes are on the crystal's structure and ground state.", "At its size, the gap in r²SCAN+rVV10 is typically 20 to 40% too narrow, by our tests, and can be under half the real one."]}, "run_times": {"this_property": ["r²SCAN+rVV10 single point with band energies, 7 runs (20 atoms, 36 k-points): from 19 s (bands at 1 k-point) to 2.1 min (bands at 320 k-points) on 16 vCPUs (Intel Xeon), summing to 8.7 min.", "BoltzTraP2, band interpolation and Boltzmann transport (20 atoms, 10 bands, 726 irreducible k-points): 20 s on 4 vCPUs (AMD EPYC).", "Together these used 2.3 vCPU-hours."]}}